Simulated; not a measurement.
{"property": "binding energies and charge levels of a defect pair", "host": "β-Si₃N₄", "formula": "Si3N4", "space_group": "P6_3/m", "defect": "Hf on a site of Si next to O on a site of N", "symbol": "Hf_Si–O_N", "method": "The defects' values and the gaps are calculated by DFT, and not measured. The main ones are the hybrid HSE06's, with PBE0's and r²SCAN's beside them where those were obtained. The program is the DFT code, a plane-wave PAW code, at 420 eV, with one mean-value k-point in each supercell. In every functional the cell is held at r²SCAN's lattice, and the host's sites and the distances between them are r²SCAN's. At each charge r²SCAN relaxed many starts in the small cell (sites, bonds made or broken, spins and random moves), and the best of those in the main cell. HSE06 then relaxed the best few at the charges that might be stable, with further starts where a carrier might settle on one atom. PBE0, whose gap is wider, relaxed HSE06's lowest states again. Charged cells have Kumagai and Oba's correction (Phys. Rev. B 89, 195205), by our own code, with the static permittivity. Band edges are the perfect crystal's in the same functional, a hybrid's from a coarse mesh plus r²SCAN's change to a fine one, and they aren't shifted to the measured gap. As a check of the size, r²SCAN's lowest structures were relaxed again in the large cell. There is no spin–orbit coupling, dispersion term or vibrational energy. Each run's spin is collinear and fixed. Open shells with no net spin were tried only on dangling bonds in a covalent crystal, or where some moments had turned over by themselves. Holes on separate anions were mostly tried only with parallel spins, so their net spin is undecided.", "known_error": "Against 60 measured levels of pairs, most of them in Si and none a deep one in an oxide, this method's HSE06 missed by 0.09 eV on average and by at most 0.42, so close levels or spins may be in the wrong order, and 14 of the 60 came out metastable or at or beyond a band's edge. Against 18 measured binding energies HSE06 missed by 0.21 eV on average and by at most 0.74, nearly always binding too strongly. Other functionals' values weren't checked against measurements. Levels in wide-gap oxides and nitrides are probably less sure, since they move with the share of exact exchange. The large cell moved about 95% of r²SCAN's levels and bindings by 0.09 eV or less, though it tends to move a layered host's further. Searching 61 defects again, with three times the random moves, found a lower state in HSE06 for 5 of them, by 0.2 to 0.5 eV, and at 7 of 183 stable charges.", "definitions": "The two parts are nearest neighbours of their kinds of site, and an interstitial lies beside its partner or on an atom beside it. A binding energy is the separate parts' energy less the pair's, so it's positive where they attract. At a fixed charge the parts share it in the cheapest way that their counted states allow, which may leave a hole (h⁺) or an electron (e⁻) to the crystal. At a given Fermi level each has its own stable charge, and electrons come and go at that level. A neutral defect is the lowest of its neutral state and its charged ones with their carriers given to the crystal, at the band's edge or self-trapped. Each charge has the lowest sites, shape and spin that were found for it, so a level may join states on unlike sites. Levels are thermodynamic. Stable charges, structures and unlabelled values are HSE06's. A level at or just beyond an edge is of a localised state, and may lie inside the real gap, above all where HSE06's is too narrow. Another functional's values are for the same charges, from its own valence band, and may lie outside its own gap. They're left out where no such state was obtained in it, or its lowest isn't counted. A state isn't counted if a carrier has over 30% of its weight spread on the far half of the atoms, so shallow, hydrogen-like levels are missing, and such a donor or acceptor shows as charged across the gap. Nor is one in which the host breaks down at an extreme charge, by joining its anions with more holes than the parts bring or by further atoms leaving their sites, though most that have a milder charge's shape do count, as do most pairs with v_O at +2. Such states weren't searched in full. A state's energy is its cell's less the perfect cell's, with its electrons exchanged at the valence band's top and no reservoir for its atoms. Its nearest atoms are in Å from its middle. An atom's moment is the spin in its share of the cell, which can be a neighbour's dangling bond's. A small v is a vacancy.", "notes_with_values_in_HSE06_unless_they_name_another_method": ["Some of these results are doubtful; see the notes after them."], "band_gap_eV": {"HSE06": 5.78, "PBE0": 6.54, "r2SCAN": 4.99}, "binding_energies": {"at_fixed_charge": [{"reaction": "Hf_Si(0) + O_N(+1) → Hf_Si–O_N(+1)", "binding_eV": {"HSE06": 0.71, "PBE0": 0.71, "r2SCAN": 0.7, "r2SCAN_in_the_large_cell": 0.72}}, {"reaction": "Hf_Si(0) + O_N(-1) → Hf_Si–O_N(-1)", "binding_eV": {"HSE06": 1.01, "PBE0": 1.01, "r2SCAN": 1.0, "r2SCAN_in_the_large_cell": 1.0}}, {"reaction": "Hf_Si(-2) + O_N(-1) → Hf_Si–O_N(-3)", "binding_eV": {"HSE06": 1.94, "PBE0": 1.96, "r2SCAN": 1.94, "r2SCAN_in_the_large_cell": 1.86}}], "by_fermi_level_in_HSE06": [{"fermi_level": "the valence band's top", "reaction": "Hf_Si(0) + O_N(+1) → Hf_Si–O_N(+1)", "binding_eV": {"HSE06": 0.71}}, {"fermi_level": "mid-gap", "reaction": "Hf_Si(0) + O_N(+1) → Hf_Si–O_N(+1)", "binding_eV": {"HSE06": 0.71}}, {"fermi_level": "the conduction band's bottom", "reaction": "Hf_Si(-2) + O_N(-3) → Hf_Si–O_N(-3) + 2 e⁻", "binding_eV": {"HSE06": 0.76}}], "between_neutral_defects_in_HSE06": {"binding_eV": {"HSE06": 0.84}, "with_their_carriers_in_the_crystal": []}, "further_apart_in_r2SCAN": {"charge": 1, "about": "Some pairings beyond nearest neighbours, on the nearest pair's kinds of site, each relaxed once at its spin, with no search. A negative energy means that it's bound more strongly.", "pairings": [{"sites_apart_Å": 3.38, "energy_above_the_nearest_pair_eV": {"r2SCAN": 0.76}}, {"sites_apart_Å": 3.91, "energy_above_the_nearest_pair_eV": {"r2SCAN": 0.71}}]}}, "stable_charges_in_HSE06": [1, -1, -3], "charge_transition_levels": [{"transition": "(+1/-1)", "above_valence_band_eV": {"HSE06": 3.8, "PBE0": 4.19, "r2SCAN": 3.17, "r2SCAN_in_the_large_cell": 3.18}, "below_conduction_band_in_HSE06_eV": 1.97}, {"transition": "(-1/-3)", "above_valence_band_eV": {"HSE06": 4.42, "PBE0": 4.8, "r2SCAN": 3.8, "r2SCAN_in_the_large_cell": 3.86}, "below_conduction_band_in_HSE06_eV": 1.35}], "levels_of_metastable_charges_between": [{"transition": "(+1/0)", "above_valence_band_eV": {"HSE06": 4.02, "r2SCAN": 3.4}, "below_conduction_band_in_HSE06_eV": 1.75}, {"transition": "(0/-1)", "above_valence_band_eV": {"HSE06": 3.58, "r2SCAN": 2.95}, "below_conduction_band_in_HSE06_eV": 2.19}, {"transition": "(-1/-2)", "above_valence_band_eV": {"HSE06": 5.21, "r2SCAN": 4.5}, "below_conduction_band_in_HSE06_eV": 0.56}, {"transition": "(-2/-3)", "above_valence_band_eV": {"HSE06": 3.64, "r2SCAN": 3.1}, "below_conduction_band_in_HSE06_eV": 2.14}], "parts_alone": {"Hf_Si": {"stable_charges_in_HSE06": [0, -1, -2], "charge_transition_levels": [{"transition": "(0/-1)", "above_valence_band_eV": {"HSE06": 4.73, "PBE0": 5.12, "r2SCAN": 4.09, "r2SCAN_in_the_large_cell": 4.1}, "below_conduction_band_in_HSE06_eV": 1.04}, {"transition": "(-1/-2)", "above_valence_band_eV": {"HSE06": 5.06, "PBE0": 5.44, "r2SCAN": 4.46, "r2SCAN_in_the_large_cell": 4.47}, "below_conduction_band_in_HSE06_eV": 0.72}]}, "O_N": {"stable_charges_in_HSE06": [1, -1, -3], "charge_transition_levels": [{"transition": "(+1/-1)", "above_valence_band_eV": {"HSE06": 3.95, "PBE0": 4.34, "r2SCAN": 3.32, "r2SCAN_in_the_large_cell": 3.32}, "below_conduction_band_in_HSE06_eV": 1.83}, {"transition": "(-1/-3)", "above_valence_band_eV": {"HSE06": 5.18, "PBE0": 5.57, "r2SCAN": 4.53, "r2SCAN_in_the_large_cell": 4.54}, "below_conduction_band_in_HSE06_eV": 0.59}], "levels_of_metastable_charges_between": [{"transition": "(+1/0)", "above_valence_band_eV": {"HSE06": 4.14, "PBE0": 4.53, "r2SCAN": 3.44, "r2SCAN_in_the_large_cell": 3.43}, "below_conduction_band_in_HSE06_eV": 1.63}, {"transition": "(0/-1)", "above_valence_band_eV": {"HSE06": 3.75, "PBE0": 4.14, "r2SCAN": 3.21, "r2SCAN_in_the_large_cell": 3.21}, "below_conduction_band_in_HSE06_eV": 2.02}, {"transition": "(-2/-3)", "above_valence_band_eV": {"HSE06": 4.42, "r2SCAN": 3.74}, "below_conduction_band_in_HSE06_eV": 1.36}]}}, "states": [{"method": "HSE06", "charge": 1, "stable_for_fermi_levels_eV": [0.0, 3.8], "net_spin_μB": 0, "structure": "One Hf lies on a 4-fold site of Si, with 4 N at 1.96 to 2.76 Å and 1 O at 2.04 Å. One O lies 0.36 Å from a 3-fold site of N, with 2 Si at 1.72 to 1.73 Å and 1 Hf at 2.04 Å. Those two atoms are 2.04 Å apart.", "energy_eV": {"HSE06": -15270.043}, "of_which_Kumagai_Oba_correction_eV": 0.409, "nearest_atoms": ["Hf -0.76 0.68 0.00", "O 0.76 -0.68 0.00", "Si 2.24 0.20 0.00", "Si 0.34 -2.35 0.00", "N -0.93 1.69 -1.68", "N -0.93 1.69 1.68", "N -2.37 -0.48 0.00"]}, {"method": "HSE06", "charge": 0, "stable_for_fermi_levels_eV": null, "net_spin_μB": 1, "structure": "One Hf lies 0.33 Å from a 4-fold site of Si, with 4 N at 1.99 to 2.61 Å and 1 O at 2.08 Å. One O lies 0.39 Å from a 3-fold site of N, with 2 Si at 1.70 Å and 1 Hf at 2.08 Å. Those two atoms are 2.08 Å apart. Its largest moments, in μB, are 0.45 on Hf.", "energy_eV": {"HSE06": -15266.021}, "of_which_Kumagai_Oba_correction_eV": 0}, {"method": "HSE06", "charge": -1, "stable_for_fermi_levels_eV": [3.8, 4.42], "net_spin_μB": 0, "structure": "One Si lies between the sites, with 3 N at 1.86 to 1.90 Å. One Hf lies 0.44 Å from a 4-fold site of Si, with 1 O at 1.90 Å and 4 N at 2.01 to 2.48 Å. One O lies 0.45 Å from a 3-fold site of N, with 1 Si at 1.59 Å and 1 Hf at 1.90 Å. A 4-fold site of Si is empty, 1.46 Å from the Si, 2.58 Å from the Hf and 1.76 Å from the O.", "energy_eV": {"HSE06": -15262.436}, "of_which_Kumagai_Oba_correction_eV": 0.016, "nearest_atoms": ["Si 1.61 -1.27 0.00", "Hf -0.59 1.81 0.00", "O -1.32 0.06 0.00", "Si -2.84 -0.40 -0.01", "N 0.49 -1.63 -1.44", "N 0.49 -1.63 1.45", "N 1.60 0.63 0.00", "N 0.08 2.70 1.68", "N 0.08 2.70 -1.67", "N -2.46 2.83 0.00"], "next_state_found": {"method": "HSE06", "higher_by_eV": {"HSE06": 0.32}, "net_spin_μB": 0, "structure": "One Si lies between the sites, with 1 O at 1.56 Å and 3 N at 1.76 to 1.78 Å. One Hf lies 0.53 Å from a 4-fold site of Si, with 4 N at 2.03 to 2.48 Å. One O lies between the sites, with 1 Si at 1.56 Å. A 4-fold site of Si is empty, 1.21 Å from the Si, 2.46 Å from the Hf and 2.76 Å from the O. A 3-fold site of N is empty, 2.93 Å from the Si, 1.27 Å from the Hf and 4.45 Å from the O. The two empty sites are 1.73 Å apart."}}, {"method": "HSE06", "charge": -2, "stable_for_fermi_levels_eV": null, "net_spin_μB": 1, "structure": "One Si lies between the sites, with 1 O at 1.56 Å and 3 N at 1.76 to 1.77 Å. One Hf lies 0.63 Å from a 4-fold site of Si, with 4 N at 2.07 to 2.44 Å and 1 Si at 2.62 Å. One O lies between the sites, with 1 Si at 1.56 Å. A 4-fold site of Si is empty, 1.15 Å from the Si, 2.37 Å from the Hf and 2.71 Å from the O. A 3-fold site of N is empty, 2.87 Å from the Si, 1.22 Å from the Hf and 4.41 Å from the O. The two empty sites are 1.73 Å apart. Its largest moments, in μB, are 0.55 on Hf.", "energy_eV": {"HSE06": -15257.224}, "of_which_Kumagai_Oba_correction_eV": 0.415}, {"method": "HSE06", "charge": -3, "stable_for_fermi_levels_eV": [4.42, 5.78], "net_spin_μB": 0, "structure": "One Hf lies 0.56 Å from a 4-fold site of Si, with 1 O at 1.99 Å, 3 N at 2.07 to 2.23 Å and 2 Si at 2.67 Å. One O lies between the sites, with 1 Si at 1.64 Å and 1 Hf at 1.99 Å. A 3-fold site of N is empty, 1.38 Å from the Hf and 2.06 Å from the O. Those two atoms are 1.99 Å apart. Of the host's other atoms, these have drawn apart: Si–N from 1.73 to 2.57 Å.", "energy_eV": {"HSE06": -15253.587}, "of_which_Kumagai_Oba_correction_eV": 1.204, "nearest_atoms": ["Hf 0.90 0.13 0.00", "O -0.96 0.83 0.00", "Si -2.40 0.05 0.00", "Si -0.58 -1.47 1.54", "Si -0.58 -1.47 -1.54", "N 1.47 1.13 1.73", "N 1.48 1.13 -1.73", "N 2.80 -1.04 -0.01"]}, {"method": "HSE06", "charge": -4, "stable_for_fermi_levels_eV": null, "net_spin_μB": 1, "structure": "One Si lies between the sites, with 1 O at 1.60 Å and 3 N at 1.76 to 1.77 Å. One Hf lies 0.50 Å from a 4-fold site of Si, with 3 N at 2.11 to 2.18 Å, 1 O at 2.14 Å and 2 Si at 2.59 Å. One O lies between the sites, with 1 Si at 1.60 Å and 1 Hf at 2.14 Å. A 4-fold site of Si is empty, 1.08 Å from the Si, 4.15 Å from the Hf and 2.68 Å from the O. A 3-fold site of N is empty, 2.53 Å from the Si, 1.31 Å from the Hf and 2.23 Å from the O. The two empty sites are 3.30 Å apart. Its largest moments, in μB, are 0.39 on Hf.", "energy_eV": {"HSE06": -15247.319}, "of_which_Kumagai_Oba_correction_eV": 2.509}, {"method": "HSE06", "charge": -5, "stable_for_fermi_levels_eV": null, "net_spin_μB": 0, "structure": "One Si lies between the sites, with 1 O at 1.61 Å and 3 N at 1.76 to 1.78 Å. One Hf lies 0.57 Å from a 4-fold site of Si, with 3 N at 2.11 to 2.20 Å, 1 O at 2.12 Å and 3 Si at 2.56 to 2.57 Å. One O lies between the sites, with 1 Si at 1.61 Å and 1 Hf at 2.12 Å. A 4-fold site of Si is empty, 1.08 Å from the Si, 4.08 Å from the Hf and 2.68 Å from the O. A 3-fold site of N is empty, 2.53 Å from the Si, 1.31 Å from the Hf and 2.32 Å from the O. The two empty sites are 3.30 Å apart. Of the host's other atoms, these have drawn apart: Si–N from 1.73 to 2.59 Å.", "energy_eV": {"HSE06": -15241.106}, "of_which_Kumagai_Oba_correction_eV": 4.101}], "search": {"charges_tried": [-5, -4, -3, -2, -1, 0, 1, 2, 3], "r2SCAN_relaxations_in_the_small_cell": 502, "r2SCAN_relaxations_in_the_main_cell": 54, "HSE06_relaxations": 24}, "host_crystal": {"lattice": "relaxed in r²SCAN", "primitive_cell_Å": ["0.0000 0.0000 -2.9056", "3.8027 -6.5865 0.0000", "-7.6055 0.0000 0.0000"], "atoms_Å": ["Si -4.0126 -3.9121 -2.1792", "Si 0.2099 -2.6744 -0.7264", "Si 1.3817 -5.4311 -0.7264", "Si -5.1844 -1.1554 -2.1792", "Si -2.2112 -1.5190 -2.1792", "Si -1.5916 -5.0676 -0.7264", "N -3.8027 -2.1955 -2.1792", "N 0.0000 -4.3910 -0.7264", "N -2.4278 -4.6168 -2.1792", "N -1.3750 -1.9697 -0.7264", "N -4.8211 -4.4109 -0.7264", "N 1.0184 -2.1756 -2.1792", "N 1.4094 -6.3806 -2.1792", "N -5.2121 -0.2059 -0.7264"], "static_permittivity_in_r2SCAN_xx_yy_zz": [7.7, 7.7, 7.7], "supercells": {"small": {"atoms": 84, "nearest_image_Å": 9.6}, "main": {"atoms": 168, "nearest_image_Å": 13.2, "matrix": [[0, 2, 1], [0, 1, -1], [-4, -1, 0]], "k_point": [0.105, -0.188, -0.292]}, "large": {"atoms": 336, "nearest_image_Å": 16.3}}}, "notes_on_the_results": {"notes_with_values_in_HSE06_unless_they_name_another_method": ["Hf_Si–O_N(-1) has more of the host's atoms off their sites than at +1, so its further carriers may be held by the rearranged host as much as by the defect.", "Hf_Si(-2) has more electrons than such parts usually hold, near the conduction band, so some may be the host's own.", "Hf_Si(-5) has a state in which atoms of the host have left their sites to take the further electrons, which isn't counted. It would lie under the more positive charges for a Fermi level above 5.63 eV.", "Hf_Si(-4) has a state in which atoms of the host have left their sites to take the further electrons, which isn't counted. It would lie under the more positive charges for a Fermi level above 5.66 eV.", "O_N(0) has more of the host's atoms off their sites than at +1, so its further carriers may be held by the rearranged host as much as by the defect.", "O_N(-1) has more of the host's atoms off their sites than at +1, so its further carriers may be held by the rearranged host as much as by the defect.", "O_N(-3) has more of the host's atoms off their sites than at +1, so its further carriers may be held by the rearranged host as much as by the defect.", "O_N(-3) has more electrons than such parts usually hold, near the conduction band, so some may be the host's own."]}, "run_times": ["search of many r²SCAN relaxations, four at a time, in the small cell, 12 runs (84 atoms): 373 to 1,878 s each on 16 vCPUs (AMD EPYC).", "r²SCAN relaxation, in the main cell, 57 runs: 42 to 335 s each on 8 vCPUs (AMD EPYC, Intel Xeon).", "HSE06 band edges, in the primitive cell (14 atoms): 13 s on 32 vCPUs (AMD EPYC).", "r²SCAN band edges, in the primitive cell, 2 runs (14 atoms): 4 to 16 s each on 32 vCPUs (AMD EPYC).", "HSE06 relaxation, in the main cell, 25 runs: 5 to 14 s each on one H100.", "r²SCAN relaxation, in the large cell: 35 s on 32 vCPUs (AMD EPYC).", "r²SCAN relaxation, in the large cell, 3 runs: 5 to 7 s each on one H100.", "PBE0 relaxation, in the main cell, 4 runs: 5 s each on one H100.", "PBE0 band edges, in the primitive cell (14 atoms): 11 s on 32 vCPUs (AMD EPYC)."]}